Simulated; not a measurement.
{"material": "amorphous C₅₇Si₂₈O₁₀H₅ at 2.458 g/cm³", "family": "covalent amorphous films", "design": {"base": "C", "second": "O", "second_percent": 10, "third": "Si", "third_percent": 28, "fourth": "H", "fourth_percent": 5, "packing": 90}, "nominal_atomic_percent": {"C": 57.0, "H": 5.0, "O": 10.0, "Si": 28.0}, "method": "One cell of this glass, which learned potentials quenched from the melt and DFT then relaxed. One cell's values scatter about the glass's. Springs hindered gas molecules from forming while it was hot, and O from bonding to C or H. The density is an input. So fast a quench leaves far more dangling bonds than a real film has, and the composition may really crystallise or unmix. VASP then calculated the cells in r²SCAN+rVV10 at one k-point, without spin. A cell counts as relaxed if no force is over 0.15 eV/Å. A learned potential proposes how the ions follow a strain or a field, and directions in which it slides are pinned. That can leave one cell's modulus a fifth too high. The moduli are Voigt's averages, an upper bound. Neighbours are counted within 0.4 Å of the sum of their covalent radii but not across four-membered rings, and their means are over the atoms other than hydrogen. The mean bond length averages each kind of bond's median, and leaves out bonds to hydrogen. The formation energy is from the elements' crystals and molecules, whose runs had their own cutoff and k-meshes, with no correction. The electrons' responses are plain r²SCAN's. The spectrum is of independent electrons on a finer mesh, with the empty bands raised by HSE06's shift. The index is at 633 nm, from ε∞ in a finite field, with that spectrum's dispersion. A defect's absorption can pull a cell's index below √ε∞.", "check_against_measurements": {"summary": "Against measurements on deposited films, at their measured densities, this method's mean error, and its root-mean-square error in a change, were: Young's modulus 15% high and 31% (9 cases, and 4 with no value); index 31% high and 76% (10 cases, and 7 with no value); dielectric constant κ 4% low and 23% (13 cases, and 1 with no value). Over amorphous materials of all sorts, they were 1% high and 2% for 50 bond lengths, and 1% high and 13% for 53 coordination numbers. The index did no better than predicting no change. No formation energy or thermal conductivity was compared.", "properties": {"Young's modulus": {"bar": "missed, with an error in a change of 31%, against a bar of 22% and 143% for predicting no change", "least_change_taken_as_resolved": "37%"}, "dielectric constant κ": {"bar": "missed, with an error in a change of 23%, against a bar of 15% and 40% for predicting no change", "least_change_taken_as_resolved": "27%"}, "mean bond length": {"bar": "missed, with an error in a change of 2.7% among films, against a bar of 2% and 22% for predicting no change", "least_change_taken_as_resolved": "4%"}, "mean coordination number": {"bar": "missed, with an error in a change of 13% (15% among films), against a bar of 10% and 69% for predicting no change", "least_change_taken_as_resolved": "17%"}}, "failed": {"refractive index": "an error in a change of 76%, against a bar of 3.5% and 18% for predicting no change"}}, "atoms_in_the_cell": {"C": 59, "H": 4, "O": 11, "Si": 29}, "density_g_per_cm3": 2.458, "youngs_modulus_gpa": 187.987, "mean_coordination": 3.374, "mean_bond_length_angstrom": 1.722, "formation_energy_ev_per_atom": -0.103, "pressure_gpa": 0.568, "bulk_modulus_gpa": 126.425, "shear_modulus_gpa": 75.064, "hse06_gap_between_levels_at_gamma_ev": 0.779, "failures": ["It gave no response to a field. Its ε∞ was very uneven or far too large, as a level in the gap can make it, and is left out."], "structure_from_the_learned_potential": {"cubic_cell_side_angstrom": 10.479, "positions_angstrom": {"C": [[9.111, 2.301, 9.248], [9.893, 5.964, 2.635], [7.639, 2.951, 2.754], [6.932, 4.226, 10.434], [4.495, 9.34, 3.923], [7.213, 2.382, 6.866], [8.312, 3.633, 5.078], [4.981, 3.818, 8.354], [0.102, 7.517, 0.903], [9.886, 5.46, 5.384], [4.698, 8.83, 5.241], [1.23, 7.851, 1.669], [3.341, 9.088, 1.697], [2.61, 7.505, 5.035], [8.348, 6.441, 9.673], [5.816, 5.124, 7.907], [9.099, 4.666, 4.515], [2.184, 8.675, 1.032], [9.593, 5.507, 6.752], [3.281, 1.637, 0.083], [1.963, 1.263, 0.004], [6.288, 0.128, 4.812], [7.915, 10.174, 8.2], [8.61, 4.582, 7.357], [8.062, 3.58, 6.446], [3.622, 6.473, 9.378], [7.889, 4.781, 0.979], [1.102, 3.407, 0.714], [9.055, 4.938, 3.141], [3.448, 8.775, 3.087], [6.262, 8.131, 8.231], [2.463, 3.781, 1.26], [9.581, 9.599, 10.078], [0.456, 6.245, 4.832], [10.451, 0.278, 9.858], [1.411, 7.387, 2.952], [0.877, 2.22, 0.108], [4.215, 6.787, 6.66], [2.496, 7.9, 3.698], [1.495, 6.783, 5.64], [9.708, 6.476, 1.319], [1.311, 6.644, 7.044], [7.718, 2.631, 4.186], [1.363, 0.028, 10.003], [10.191, 1.63, 9.972], [8.646, 5.887, 0.539], [3.724, 5.42, 10.397], [5.432, 10.375, 3.639], [3.699, 2.842, 0.885], [1.581, 9.038, 10.208], [3.825, 7.82, 5.716], [0.447, 6.493, 3.463], [2.663, 5.136, 0.681], [0.142, 8.36, 10.152], [0.006, 6.298, 7.569], [8.587, 9.194, 9.028], [8.143, 4.194, 2.279], [5.92, 9.522, 5.848], [5.446, 0.747, 2.403]], "H": [[0.298, 4.106, 0.911], [3.003, 7.296, 9.719], [2.351, 3.844, 2.356], [1.794, 5.783, 0.684]], "O": [[9.778, 8.917, 4.516], [1.204, 2.242, 5.165], [5.471, 4.829, 4.797], [2.809, 2.236, 7.341], [0.503, 0.471, 3.195], [8.973, 0.52, 5.933], [0.514, 3.258, 7.489], [5.253, 0.783, 8.262], [6.95, 6.718, 5.743], [1.89, 10.26, 5.351], [2.875, 1.37, 3.286]], "Si": [[6.206, 2.006, 5.3], [2.519, 9.476, 8.598], [4.982, 9.864, 1.089], [4.187, 0.331, 9.613], [1.642, 0.959, 4.229], [9.444, 9.257, 6.11], [7.433, 5.12, 8.783], [7.281, 8.15, 6.478], [1.112, 10.179, 6.861], [9.637, 10.004, 3.244], [8.478, 9.853, 1.283], [9.684, 7.42, 8.795], [8.499, 1.273, 7.667], [4.467, 3.465, 4.812], [2.842, 5.926, 7.657], [3.531, 3.707, 7.143], [4.177, 2.154, 2.653], [7.303, 8.012, 9.749], [7.41, 2.431, 10.12], [5.036, 6.84, 8.293], [6.699, 8.343, 1.433], [6.179, 9.874, 7.704], [7.157, 1.428, 1.706], [1.27, 2.027, 6.813], [9.974, 3.917, 8.61], [5.661, 5.759, 6.113], [8.134, 0.767, 4.439], [6.069, 2.348, 8.303], [4.924, 4.043, 10.298]]}}, "structure_relaxed_by_dft": {"cubic_cell_side_angstrom": 10.479, "positions_angstrom": {"C": [[9.084, 2.297, 9.156], [9.904, 5.967, 2.592], [7.634, 2.95, 2.699], [6.967, 4.228, 10.386], [4.532, 9.329, 3.913], [7.126, 2.449, 6.844], [8.228, 3.698, 5.044], [4.93, 3.833, 8.417], [0.12, 7.524, 0.861], [9.884, 5.456, 5.345], [4.697, 8.834, 5.245], [1.243, 7.872, 1.648], [3.382, 9.079, 1.679], [2.636, 7.476, 5.008], [8.357, 6.498, 9.629], [5.773, 5.125, 7.924], [9.067, 4.69, 4.474], [2.206, 8.687, 1.02], [9.589, 5.508, 6.712], [3.292, 1.674, 0.043], [1.974, 1.306, 10.453], [6.334, 0.131, 4.836], [8.045, 10.166, 7.979], [8.571, 4.629, 7.308], [7.96, 3.665, 6.403], [3.605, 6.506, 9.43], [7.937, 4.783, 0.916], [1.116, 3.442, 0.696], [9.056, 4.941, 3.091], [3.479, 8.774, 3.074], [6.268, 8.154, 8.241], [2.471, 3.792, 1.299], [9.606, 9.624, 10.053], [0.469, 6.224, 4.791], [10.463, 0.311, 9.841], [1.414, 7.409, 2.934], [0.884, 2.266, 0.078], [4.187, 6.794, 6.682], [2.511, 7.904, 3.676], [1.524, 6.729, 5.597], [9.734, 6.487, 1.268], [1.323, 6.576, 6.996], [7.647, 2.668, 4.158], [1.382, 0.055, 9.988], [10.205, 1.658, 9.883], [8.675, 5.9, 0.484], [3.741, 5.466, 10.468], [5.493, 10.361, 3.642], [3.718, 2.856, 0.905], [1.6, 9.066, 10.199], [3.829, 7.816, 5.708], [0.444, 6.503, 3.43], [2.69, 5.169, 0.764], [0.158, 8.382, 10.11], [0.05, 6.231, 7.551], [8.532, 9.315, 9.067], [8.169, 4.176, 2.218], [5.924, 9.513, 5.845], [5.483, 0.723, 2.392]], "H": [[0.345, 4.197, 0.806], [2.972, 7.33, 9.747], [2.341, 3.816, 2.399], [1.819, 5.815, 0.779]], "O": [[9.638, 8.926, 4.898], [1.324, 2.141, 5.118], [5.331, 4.82, 4.768], [2.748, 2.25, 7.413], [0.512, 0.226, 3.282], [9.182, 1.085, 5.982], [0.362, 3.152, 7.333], [5.268, 0.766, 8.276], [6.849, 6.663, 5.717], [1.91, 10.146, 5.393], [2.863, 1.218, 3.215]], "Si": [[6.15, 2.027, 5.254], [2.528, 9.488, 8.594], [5.02, 9.821, 1.072], [4.181, 0.303, 9.63], [1.682, 0.813, 4.228], [9.346, 8.957, 6.624], [7.435, 5.147, 8.751], [7.195, 8.064, 6.462], [1.091, 10.122, 6.868], [9.589, 9.88, 3.519], [8.506, 9.771, 1.41], [9.747, 7.406, 8.73], [8.532, 1.383, 7.527], [4.364, 3.448, 4.832], [2.839, 5.936, 7.716], [3.478, 3.714, 7.224], [4.149, 2.077, 2.645], [7.315, 8.067, 9.755], [7.428, 2.424, 10.089], [5.018, 6.874, 8.313], [6.687, 8.237, 1.474], [6.201, 9.875, 7.652], [7.193, 1.404, 1.692], [1.255, 1.96, 6.77], [10.011, 3.929, 8.557], [5.562, 5.716, 6.114], [8.246, 0.892, 4.602], [6.034, 2.385, 8.297], [4.935, 4.078, 10.34]]}}, "run_times": ["melt and quenches on learned NEPs in LAMMPS, and an anneal on PET-MAD-S 1.6, 6 runs (103 to 105 atoms): 4,299 to 12,293 s each on 4 vCPUs (AMD EPYC).", "r²SCAN+rVV10 relaxation in VASP, 5 runs (103 to 104 atoms): 298 to 1,053 s each on 16 vCPUs (AMD EPYC, Intel Xeon).", "r²SCAN response to a field in VASP, with no result, 3 runs: 39 to 64 s each on 16 vCPUs (AMD EPYC, Intel Xeon).", "r²SCAN+rVV10 elastic constants in VASP, 5 runs (103 to 104 atoms): 870 to 1,652 s each on 16 vCPUs (AMD EPYC, Intel Xeon).", "HSE06 levels in VASP, 4 runs (103 to 104 atoms): 62 to 260 s each on 16 vCPUs (AMD EPYC, Intel Xeon).", "r²SCAN optical spectrum in VASP, 4 runs (103 to 104 atoms): 366 to 611 s each on 16 vCPUs (AMD EPYC).", "r²SCAN response to a field in VASP (103 atoms): 1,009 s on 16 vCPUs (Intel Xeon).", "r²SCAN+rVV10 force constants in VASP (103 atoms): 841 s on 16 vCPUs (AMD EPYC)."]}